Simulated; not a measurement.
{"formula": "TiFeNi14", "space_group": "P4/mmm", "property": "orbital make-up of the electronic states", "method": {"name": "r²SCAN, with Löwdin's projections of the states", "program": "our DFT code", "known_error": "In our tests on 61 crystals, our DFT code and VASP agreed within 0.05 eV on a centre and 1 point on a share nine times in ten, but another choice of orbitals often changes a share by 10 to 60% of itself, and typically moves a centre by 0.1 eV, or by 0.3 for an early metal's d and 0.7 for a metal's p."}, "notes": ["Our DFT code projects the states on free atoms' orbitals, made orthogonal by Löwdin's method, and our own script averages over energy, so counts and shares are approximate.", "A shell's centre is the mean energy of the middle 80% of its filled states, over all its element's atoms, and its marks are the means around their 10% and 90% points. Its count includes its share of the bonds, so a formally empty shell has one too.", "Energies are from the Fermi level, and states are counted down to −12 eV, or −17 for Ti 3d. A shell may have gaps between its marks, so its centre is a mean and needn't be a level. Weight in a distant band can pull a mark far out, and the centre too.", "Densities of states are of both spins, and are converged to about 5%, except beside narrow peaks and in dips. Those at the Fermi level are averaged over about 0.1 eV, so beside a steep edge they take in its tail.", "The rest of the states lies in shells that aren't named, such as most elements' outer s, or in no orbital, as between the atoms. Most metals' empty p shells aren't projected on, so their neighbours' counts and shares take in part of that weight.", "The remaining notes are on the crystal's structure and ground state.", "r²SCAN puts the magnetic metals Cr, Fe and Co too low in energy beside many of their compounds, so one that has been made can seem unstable, most of all where that element is among its competing phases.", "r²SCAN can give a metal moments that are too large, or that the real one lacks, and can choose the wrong order."], "values": {"filled_shells": {"Ti 3d": {"electrons_per_atom": 3.0, "centre_eV": -2.91, "lower_mark_eV": -5.0, "upper_mark_eV": -0.7}, "Fe 3d": {"electrons_per_atom": 6.5, "centre_eV": -3.69, "lower_mark_eV": -5.4, "upper_mark_eV": -1.3}, "Ni 3d": {"electrons_per_atom": 8.8, "centre_eV": -2.31, "lower_mark_eV": -4.2, "upper_mark_eV": -0.8}}, "states_at_the_fermi_level_per_eV_per_atom": 1.13, "mean_states_per_eV_per_atom_in_ranges_from_the_fermi_level": {"−1.5 to 0 eV": 1.64, "−0.3 to 0 eV": 1.0, "0 to 0.3 eV": 1.02, "0 to 1.5 eV": 0.79}, "shares_at_the_fermi_level_percent": {"Ni 3d": 88, "Ti 3d": 3, "Fe 3d": 2, "the rest": 7}, "states_at_the_fermi_level_per_eV_per_atom_of_its_element": {"Ti 3d": 0.47, "Fe 3d": 0.4, "Ni 3d": 1.13}}, "structure": {"cell": {"a": 4.972, "c": 7.021}, "sites": [["Ti", "1a", 0, 0, 0], ["Fe", "1c", 0.5, 0.5, 0], ["Ni", "1b", 0, 0, 0.5], ["Ni", "1d", 0.5, 0.5, 0.5], ["Ni", "2e", 0, 0.5, 0.5], ["Ni", "2f", 0, 0.5, 0], ["Ni", "8r", 0.252, 0.252, 0.2539]], "relaxed_in": "r²SCAN", "starting_structure": "a calculated one from the Alexandria database"}, "ground_state": {"method": "r²SCAN", "program": "our DFT code", "energy_above_hull_meV_per_atom": 43, "magnetic_order": "ferromagnetic"}, "notes_on_the_results": {"notes": ["Within 1.5 eV of the Fermi level the density of states, per eV and atom and averaged over about 0.1 eV, is highest (3.12) at −1.10 eV. Within 1.5 eV of the Fermi level it is lowest (0.52) at +0.60 eV."]}, "run_times": {"this_property": ["Our DFT code, r²SCAN single point with density of states (16 atoms, 245 k-points, 1,690-point k-mesh for the density of states, spin-polarised): 84 s on 16 vCPUs (AMD EPYC)."]}}